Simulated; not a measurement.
{"formula": "Ac2MgNpS6", "space_group": "P2_1/c", "property": "relaxed structure and formation energy", "method": {"name": "r²SCAN+rVV10", "program": "dft", "known_error": "On compounds of Pa to Cm in our tests, with or without rVV10, it missed over 50 measured formation enthalpies by 0.07 to 0.08 eV per atom and 147 volumes by 2.2% on average."}, "notes": ["A learned potential took the relaxation's first steps, and DFT finished it. No distortion of lower symmetry was looked for, except any that an order of spins or orbitals brings, so the crystal may be unstable against one.", "The values with spin–orbit coupling rest on a further run, with no atom moved and the spins started along c. All the others leave it out. With Pa to Cm we haven't tested the coupling's effect on the formation energy against measurement, and it can differ much between functionals and between programs.", "The hull is built from a list of measured and predicted phases of these elements, in the same method. Most of those were relaxed by a learned potential and then loosely by DFT, which in a few left the potential's cell as it was.", "In our tests the cohesive energies of Th to Cm missed by up to 1 eV per atom.", "A label such as S1 counts that element's sites, in the structure's order.", "The formation energy is relative to hcp Mg, fcc Ac, α-Np and orthorhombic S₈.", "Our list of phases has no other structure of this formula, so none was compared.", "A partly filled 5f shell has several states in r²SCAN, and a calculation can end in one that is up to 0.1 eV per atom above the lowest, with another gap and another ranking of the magnetic orders.", "The moments on neptunium are the spins alone, without the orbital moment, which opposes the spin and is usually as large or larger. The real moments on neptunium, and their order, may be quite different, or they may vanish.", "Actinium and neptunium have no stable isotopes, so this crystal is radioactive.", "With spin–orbit coupling a gap in r²SCAN+rVV10 is usually too narrow, so it needn't be nearer the real one than the gap without.", "r²SCAN+rVV10 can choose the wrong magnetic order, or give one to a crystal that really has none."], "values": {"formation_energy_eV_per_atom": -2.185, "energy_above_hull_meV_per_atom": 52, "cohesive_energy_eV_per_atom": 5.47, "band_gap_eV": 1.42, "gap_is_direct": true, "least_direct_gap_eV": 1.42, "density_g_per_cm3": 6.05, "volume_Å3_per_atom": 24.9, "magnetic_order": "ferromagnetic", "kind_of_order_is_decided_in_this_method": true, "net_moment_μB_per_formula_unit": 3.0, "formation_energy_with_spin_orbit_eV_per_atom": -2.18, "band_gap_with_spin_orbit_eV": 1.31, "dimensions_of_bonding": 3, "is_polar": false, "nearest_neighbours_Å": {"Mg–S": 2.54, "Np–S": 2.65, "Ac–S": 2.98}, "neighbours": {"Mg": "6 S (2 at 2.54, 2 at 2.59 and 2 at 2.64 Å) [MgS₆ octahedron]", "Ac": "8 S at 2.98 to 3.48 Å [1 more S at 4.04 Å]", "Np": "6 S (2 at 2.65, 2 at 2.66 and 2 at 2.69 Å) [NpS₆ octahedron]", "S1": "1 Mg at 2.64 Å, 1 Np at 2.66 Å and 3 Ac (1 at 3.01, 1 at 3.19 and 1 at 3.40 Å)", "S2": "1 Mg at 2.59 Å, 1 Np at 2.69 Å and 3 Ac (1 at 3.01, 1 at 3.20 and 1 at 3.48 Å)", "S3": "1 Mg at 2.54 Å, 1 Np at 2.65 Å and 2 Ac at 2.98 and 3.00 Å"}, "shortest_distances_of_other_pairs_Å": {"Mg–Ac": 3.93, "Ac–Np": 3.95}, "lowest_mixture_of_other_formulas": [{"formula": "Ac2NpS5", "space_group": "Pnma", "share_of_atoms": 0.8, "formation_energy_eV_per_atom": -2.372, "structure_is_from": "Alexandria"}, {"formula": "MgS", "space_group": "Fm-3m", "share_of_atoms": 0.2, "formation_energy_eV_per_atom": -1.699, "structure_is_from": "the Materials Project"}], "energy_above_that_mixture_meV_per_atom": 52}, "structure": {"cell": {"a": 6.796, "b": 7.411, "c": 11.899, "beta": 123.79}, "sites": [["Mg", "2a", 0, 0, 0], ["Ac", "4e", 0.2191, 0.0866, 0.7485], ["Np", "2d", 0.5, 0, 0.5], ["S", "4e", 0.1258, 0.1933, 0.4448], ["S", "4e", 0.2575, 0.6891, 0.4453], ["S", "4e", 0.3538, 0.03, 0.2431]], "relaxed_in": "r²SCAN+rVV10", "before_relaxation": {"source": "a calculated one from the Alexandria database", "space_group": "P2_1/c", "cell": {"a": 6.833, "b": 7.437, "c": 11.941, "beta": 123.8}, "sites": [["Mg", "2a", 0, 0, 0], ["Ac", "4e", 0.2181, 0.0877, 0.7481], ["Np", "2d", 0.5, 0, 0.5], ["S", "4e", 0.1277, 0.1931, 0.444], ["S", "4e", 0.2562, 0.6903, 0.444], ["S", "4e", 0.3572, 0.0314, 0.2439]]}}, "notes_on_the_results": {"notes": ["The lowest orders that were compared lie within 1 meV per magnetic atom of each other, so in this method the crystal would order only below about 10 K, if at all, unless other pairs of spins couple more strongly.", "Through its 6 S, Mg shares faces with 2 Ac, edges with 4 Ac, and corners with 2 Ac and 6 Np. Through its 8 S, Ac shares faces with 1 Mg and 1 Np, edges with 2 Mg, 4 Ac and 2 Np, and corners with 1 Mg, 6 Ac and 1 Np. Through its 6 S, Np shares faces with 2 Ac, edges with 4 Ac, and corners with 6 Mg and 2 Ac.", "The band gap is direct, at the zone-boundary point k = (0.5, 0, 0). Both edges of the gap belong to the majority spin. r²SCAN puts the filled 5f levels of neptunium too high and the empty ones too low, so the real gap may be much wider than r²SCAN's. Here k is in the reciprocal axes of the conventional cell."]}, "run_times": {"relaxation_and_ground_state": ["The learned potential PET-OMat, first guess at the structure, which DFT may not use (20 atoms): 8 s on 4 vCPUs (AMD EPYC).", "r²SCAN+rVV10 single point, 16 runs (spin-polarised): from 41 s (20 atoms, 24 k-points, light settings) to 14 min (40 atoms, 48 k-points) on 16 vCPUs, summing to 42 min.", "r²SCAN+rVV10 single point (20 atoms, 24 k-points, light settings): 42 s on 4 vCPUs (Intel Xeon).", "r²SCAN+rVV10 relaxation (20 atoms, 24 k-points, spin-polarised, 7 steps): 4.2 min on 16 vCPUs (Intel Xeon).", "r²SCAN+rVV10 single point with band energies, 3 runs (20 atoms, spin-polarised): from 2.6 min (12 k-points, bands at 17 k-points) to 4.0 min (96 k-points, bands at 70 k-points) on 16 vCPUs (Intel Xeon), summing to 11 min.", "r²SCAN+rVV10+SOC single point with band energies, 2 runs (20 atoms, 12 k-points): 6.8 min (bands at 17 k-points) and 37 min (with a search for the band edges over many further k-points) on 16 vCPUs (Intel Xeon).", "Together these used 27 vCPU-hours."]}}